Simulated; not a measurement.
{"formula": "CsSmMnSe3", "space_group": "Cmcm", "property": "surface energy and band edges", "of": {"face": "(0 1 1)", "termination": "Mn, with Se at 0.85 Å beneath it as cut"}, "method": {"name": "r²SCAN+rVV10 on a slab, with HSE06 for the band edges that are marked so", "program": "our DFT code", "known_error": "Magnets with a gap are untested, and on ten faces of other crystals ionisation energies were on average 0.8 eV too low in r²SCAN and 0.4 eV off in HSE06, and up to 1.7 and 1.1 too low."}, "notes": ["The slab was started in the crystal's magnetic order, and no other was tried at the face.", "The moments are sizes, for each element's outermost atoms, however deep those lie. Each is within a sphere whose radius is about 0.4 of its atom's shortest bond, so a change in that bond at the face changes the value by that alone.", "The cut isn't flat, but goes round some atoms.", "The cut breaks 7.3 Cs–Se (3.72 to 3.93 Å), 2.4 Mn–Se (2.49 Å) and 2.4 Sm–Se (2.92 Å) bonds per nm², for the two new faces together.", "The slab's atoms weren't shaken in DFT, so any distortion that orders the orbitals at the face may have been missed. In our tests with a U on six faces whose ions have a choice of orbitals, shaking lowered two surface energies, by 12 and 23%.", "The band edges leave out the 4f levels of Sm, which may really lie in the gap and set the ionisation energy or the affinity.", "The slab is bare and stoichiometric. A learned potential (PET-OMat) chose its cut and starting positions, from which r²SCAN+rVV10 relaxed it, with its middle held. A reconstruction may have been missed.", "The remaining notes are on the crystal's structure and ground state.", "Sm is calculated as trivalent, with its 4f electrons held in the core, so their moment and levels are left out. Its PAW file is pslibrary's, regenerated with an added f projector that was set by agreement with VASP.", "Sm's empty 4f level may really lie below the conduction band, and narrow the gap.", "Without a U, the gap in r²SCAN+rVV10 of a compound with moments on an open d shell can be several times too narrow.", "r²SCAN+rVV10 can choose the wrong magnetic order, or give one to a crystal that really has none."], "structure": {"cell": {"a": 4.231, "b": 15.733, "c": 11.189}, "sites": [["Cs", "4c", 0, 0.2606, 0.25], ["Sm", "4a", 0, 0, 0], ["Mn", "4c", 0, 0.5403, 0.25], ["Se", "4c", 0, 0.947, 0.25], ["Se", "8f", 0, 0.3786, 0.5593]], "relaxed_in": "r²SCAN+rVV10", "starting_structure": "a measured one from the Crystallography Open Database", "slab": {"atoms": 120, "thickness_A": 22.8, "surface_cell": {"a": 8.46, "b": 19.76, "gamma": 102.4}}}, "values": {"surface_energy_J_per_m2": 0.53, "ionisation_energy_eV": 5.09, "electron_affinity_eV": 3.06, "ionisation_energy_hse06_eV": 5.5, "electron_affinity_hse06_eV": 2.62, "gap_at_face_eV": 2.02, "tensile_surface_stress_averaged_over_directions_N_per_m": 0.3, "outer_atoms_move_out_from_slab_middle_A": {"Mn": -0.17}, "moment_within_spheres_of_topmost_atoms_μB": {"Mn": 4.16}, "their_moment_within_spheres_in_the_crystal_μB": {"Mn": 4.14}}, "ground_state": {"method": "r²SCAN+rVV10", "program": "our DFT code", "energy_above_hull_meV_per_atom": 0, "magnetic_order_without_4f_moments": "antiferromagnetic"}, "run_times": {"this_property": ["The learned potential PET-OMat, first guess at the structure, which DFT may not use (24 atoms): 12 s on 4 vCPUs (Intel Xeon).", "The learned potential PET-OMat, screening and relaxations of candidate slabs, 4 runs: from 93 s (at most 144 atoms, 1 face) to 4.8 min (at most 96 atoms, 13 faces) on 16 vCPUs, summing to 11 min.", "Our DFT code, r²SCAN+rVV10 relaxation in a fixed cell, 8 runs (spin-polarised, cell with vacuum): from 78 s (48 atoms, 4 k-points, 5 steps) to 4.2 min (120 atoms, 2 k-points, 4 steps) on 16 vCPUs, summing to 24 min.", "Our DFT code, r²SCAN+rVV10 single point (48 atoms, 6 k-points, spin-polarised, cell with vacuum): 5 s on one H100 GPU.", "Our DFT code, r²SCAN+rVV10 single point (24 atoms, 24 k-points, spin-polarised): 61 s on 4 vCPUs (Intel Xeon 6975P-C).", "Our DFT code, r²SCAN+rVV10 single point, 15 runs (spin-polarised): from 14 s (24 atoms, 24 k-points) to 11 min (72 atoms, 6 k-points, cell with vacuum) on 16 vCPUs, summing to 41 min.", "Our DFT code, r²SCAN+rVV10 single point (72 atoms, 28 k-points, spin-polarised, cell with vacuum): 21 min on 32 vCPUs (Intel Xeon).", "Our DFT code, r²SCAN+rVV10 single point with band energies, 5 runs (spin-polarised): from 13 s (24 atoms, 12 k-points, bands at 1 k-point) to 15 min (120 atoms, 6 k-points, bands at 11 k-points, cell with vacuum) on 16 vCPUs, summing to 29 min.", "Our DFT code, HSE06 single point with band energies (24 atoms, 12 k-points, bands at 3 k-points, spin-polarised): 6.6 min on 32 vCPUs (AMD EPYC).", "Our DFT code, HSE06 single point, unfinished, 2 runs (48 atoms, 4 k-points, spin-polarised, cell with vacuum): 5.0 h each on 32 vCPUs (Intel Xeon).", "Our DFT code, HSE06 single point, 2 runs (2 k-points, spin-polarised, cell with vacuum): 52 min (48 atoms) and 2.5 h (72 atoms) on 32 vCPUs (Intel Xeon).", "Together these used 471 vCPU-hours and 5 s of an H100.", "These runs were for 5 cuts of its faces together."]}}